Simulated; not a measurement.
{"series": "Loss of NH2 from Al(NH2)ₙMe₃₋ₙ as a radical, in the gas", "what_changes": "the number of NH2 ligands, n", "about": "These values are gathered from the members' own records, and the series may have further members that aren't given here. A pair of members is compared in the methods that have both. The methods disagree on it if two put it in opposite orders, each by more than any stated margin, and it's otherwise too close to tell if one is within that margin. Signs are counted likewise. A percentage is null where the mean size is within the margin. Agreement between methods doesn't show that they're right.", "quantities": [{"quantity": "the reaction's enthalpy at 298 K, in kJ/mol", "methods_and_checks": ["Single points, in Gaussian bases, on PBE0-D3(BJ) structures, with shared vibrational and spin–orbit terms. CCSD(T) is in a triple-zeta basis, with MP2's correction to quadruple zeta. A member may never have been made. The check that follows covers only the members that are marked as within it. On 36 measured main-group bond enthalpies (nearly all to H, halogens or alkyls, and none of them to Ga or In), ωB97M-V is off by a mean of 10 kJ/mol (3.1%), and passes the marks that were set beforehand."], "members": [{"member": "AlMe2(NH2)", "ωB97M-V": 467.2, "PBE0-D3(BJ)": 438.5, "r²SCAN-D4": 434.9, "ωB97M(2)": 464.1, "CCSD(T)": 458.5}, {"member": "AlMe(NH2)2", "ωB97M-V": 460.2, "PBE0-D3(BJ)": 430.5, "r²SCAN-D4": 425.7, "ωB97M(2)": 454.4, "CCSD(T)": 449.8}, {"member": "Al(NH2)3", "note": "In PBE0-D3(BJ), Al(NH2)3 keeps 1 stray imaginary mode, of up to 87i cm⁻¹, which pushing the atoms that way didn't remove.", "ωB97M-V": 459.1, "PBE0-D3(BJ)": 428.0, "r²SCAN-D4": 422.6, "ωB97M(2)": 449.4, "CCSD(T)": 446.6}], "agreement": {"margin": 4.0, "all methods": {"on_each_member's_sign": {"agree": 3, "disagree": 0}, "on_each_pair's_order": {"agree": 2, "disagree": 0, "too_close_to_tell": 1}}, "PBE0-D3(BJ) against ωB97M-V": {"on_each_member's_sign": {"agree": 3, "disagree": 0}, "on_each_pair's_order": {"agree": 2, "disagree": 0, "too_close_to_tell": 1}, "mean_difference": -29.8, "mean_absolute_difference_as_percent_of_the_mean_size": 6.5, "mean_absolute_difference_in_changes_between_members_as_percent_of_their_mean_size": 29.6}, "r²SCAN-D4 against ωB97M-V": {"on_each_member's_sign": {"agree": 3, "disagree": 0}, "on_each_pair's_order": {"agree": 2, "disagree": 0, "too_close_to_tell": 1}, "mean_difference": -34.4, "mean_absolute_difference_as_percent_of_the_mean_size": 7.5, "mean_absolute_difference_in_changes_between_members_as_percent_of_their_mean_size": 51.9}, "ωB97M(2) against ωB97M-V": {"on_each_member's_sign": {"agree": 3, "disagree": 0}, "on_each_pair's_order": {"agree": 2, "disagree": 0, "too_close_to_tell": 1}, "mean_difference": -6.2, "mean_absolute_difference_as_percent_of_the_mean_size": 1.3, "mean_absolute_difference_in_changes_between_members_as_percent_of_their_mean_size": 81.5}, "CCSD(T) against ωB97M-V": {"on_each_member's_sign": {"agree": 3, "disagree": 0}, "on_each_pair's_order": {"agree": 2, "disagree": 0, "too_close_to_tell": 1}, "mean_difference": -10.5, "mean_absolute_difference_as_percent_of_the_mean_size": 2.3, "mean_absolute_difference_in_changes_between_members_as_percent_of_their_mean_size": 46.9}}}, {"quantity": "the length of the bond that breaks, in Å", "methods_and_checks": ["Relaxed in PBE0-D3(BJ), in the DFT code. On 33 measured gas-phase bond lengths, PBE0-D3(BJ) is off by a mean of 0.009 Å (0.5%), and passes the marks that were set beforehand."], "members": [{"member": "AlMe2(NH2)", "PBE0-D3(BJ)": 1.774}, {"member": "AlMe(NH2)2", "PBE0-D3(BJ)": 1.774}, {"member": "Al(NH2)3", "PBE0-D3(BJ)": 1.771}]}]}